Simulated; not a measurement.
{"formula": "SmAlO3", "space_group": "Pnma", "property": "relaxed structure and ground state", "method": {"name": "SCAN", "program": "VASP 6.6.1", "in_general": "The crystal is relaxed with density functional theory in VASP, a plane-wave PAW code, using SCAN, a meta-GGA functional, with spin. DFT starts from a learned potential's guess (PET-MAD or PET-OMat) where that lies near the starting structure, and from the starting structure too where the guess goes far. A few collinear magnetic orders are tried wherever a moment survives, and the relaxation keeps the starting symmetry unless such an order lowers it. All this is at 0 K, for perfectly ordered crystals, without zero-point energy, spin–orbit coupling, a Hubbard U or long-range dispersion forces. VASP gives the energies, forces and stresses, and our own optimiser moves the atoms and the cell, with the stress corrected for the finite cutoff.", "caveats": ["Holding 4f in the core can leave false steps in formation energy against La and Lu, which keep it in the valence. We haven't measured them in SCAN. A frozen 4f shell overstates the lanthanides' contraction. In our r²SCAN tests against measured cells, insulators' volumes were typically 2% too large with Pr or Nd and 1 to 2% too small with Dy to Tm, against 0.5% too large with Y, La or Lu.", "Our PAW files hold the 4f electrons of Sm in the core, as those of a trivalent ion, so its 4f moments and levels are left out unless a method treats that shell by name."]}, "notes": ["Sm is calculated as trivalent, with its 4f electrons held in the core, so their moment and levels are left out.", "Holding 4f in the core can leave false steps in formation energy against La and Lu, which keep it in the valence. We haven't measured them in SCAN. A frozen 4f shell overstates the lanthanides' contraction. In our r²SCAN tests against measured cells, insulators' volumes were typically 2% too large with Pr or Nd and 1 to 2% too small with Dy to Tm, against 0.5% too large with Y, La or Lu."], "values": {"volume_Å3_per_atom": 10.37, "density_g_per_cm3": 7.21, "formation_energy_eV_per_atom": -3.645, "band_gap_eV": 5.2, "least_direct_gap_eV": 5.21, "magnetic_order_without_4f_moments": "none"}, "structure": {"cell": {"a": 5.279, "b": 7.46, "c": 5.269}, "sites": [["Sm", "4c", 0.0285, 0.25, 0.4926], ["Al", "4a", 0, 0, 0], ["O", "4c", 0.4894, 0.25, 0.5693], ["O", "8d", 0.2228, 0.5371, 0.7234]], "relaxed_in": "SCAN", "starting_structure": "a measured one from the Crystallography Open Database", "before_relaxation": {"space_group": "Pnma", "cell": {"a": 5.29, "b": 7.474, "c": 5.291}, "sites": [["Sm", "4c", 0.024, 0.25, 0.495], ["Al", "4a", 0, 0, 0], ["O", "4c", 0.4903, 0.25, 0.5644], ["O", "8d", 0.223, 0.5335, 0.7234]]}}, "measured": ["Measured at an unlisted temperature: a = 5.290 Å, b = 7.474 Å and c = 5.291 Å (Marezio et al., Journal of Solid State Chemistry 4, 11, 1972; COD 1524853). The relaxed volume is 0.8% smaller. In the measured cell, the relaxed fractional coordinates put every atom within 0.03 Å of its measured place."], "notes_on_the_results": {"notes": ["Relaxed SmAlO₃: space group Pnma, 20 atoms in the primitive cell, 10.37 Å³ per atom, 7.21 g/cm³", "Neighbours: Sm has 9 O at 2.32 to 2.87 Å [1 more O at 2.97 Å]. Al has 6 O (2 at 1.89 and 4 at 1.90 Å) [AlO₆ octahedron]. O1 has 2 Al at 1.90 Å (158° apart) and 3 Sm (1 at 2.32, 1 at 2.47 and 1 at 2.87 Å). O2 has 2 Al at 1.89 and 1.90 Å (159° apart) and 3 Sm (1 at 2.36, 1 at 2.50 and 1 at 2.67 Å). The shortest Sm–Al distance is 3.11 Å, Sm–Sm 3.67 Å and Al–Al 3.73 Å.", "Formation energy: −3.645 eV per atom, from rhombohedral Sm (space group R-3m), fcc Al (space group Fm-3m) and O₂ molecules.", "Magnetism: no moments survive from a start with parallel spins. Sm's 4f moment is left out, since its 4f electrons are held in the core.", "Band gap (SCAN): 5.20 eV, indirect, from the zone-boundary point k = (0.5, 0, 0.5) to Γ. The least direct gap is 5.21 eV, at Γ. Here k is in the reciprocal axes of the conventional cell."]}, "run_times": {"this_calculation": ["The learned potential PET-OMat, first guess at the structure, which DFT may not use (20 atoms): 14 s on 4 vCPUs (AMD EPYC).", "VASP, SCAN single point, 2 runs (20 atoms): 3.2 min (24 k-points, spin-polarised, light settings) and 5.2 min (96 k-points) on 4 vCPUs (Intel Xeon).", "The learned potential PET-OMat, finite-difference Hessian to precondition DFT's relaxation (20 atoms): 11 s on 4 vCPUs (Intel Xeon).", "VASP, SCAN relaxation (20 atoms, 24 k-points, 4 steps): 2.5 min on 16 vCPUs (Intel Xeon).", "VASP, SCAN single point with band energies (20 atoms, 54 k-points, bands at 103 k-points): 5.5 min on 16 vCPUs (AMD EPYC).", "Together these used 2.7 vCPU-hours."]}}